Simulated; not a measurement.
{"formula": "PdPt3Zn4", "space_group": "I4/mmm", "property": "relaxed structure and formation energy", "method": {"name": "r²SCAN", "program": "our DFT code", "known_error": "On alloys and other crystals with few anions or none in our tests, it missed measured formation enthalpies by 0.05 eV per atom and volumes by 1.5% on average. Its competing phases and elements may have used any of our builds. Put on one zero, their energies agreed within 0.13 meV per atom in nine of ten, but about one magnetic run in fifty ended in another state."}, "notes": ["A learned potential took the relaxation's first steps, and DFT finished it. No distortion of lower symmetry was looked for, except any that an order of spins or orbitals brings, so the crystal may be unstable against one.", "The values with spin–orbit coupling rest on a further run, with no atom moved. All the others leave it out. In our tests on six compounds, our DFT code and VASP differed by 0.01 eV per atom on average in the coupling's effect on the formation energy.", "The hull is built from a list of measured and predicted phases of these elements, in the same method. Most of those were relaxed by a learned potential and then loosely by DFT, which in a few left the potential's cell as it was.", "In our tests the cohesive energies of 22 transition metals missed by 0.4 eV per atom on average, and a compound carries its elements' errors in proportion.", "The states at the Fermi level are averaged over about 0.1 eV.", "A label such as Pt1 counts that element's sites, in the structure's order.", "The formation energy is relative to fcc Pd (ferromagnetic in r²SCAN, unlike the real metal; the moments lower that metal by about 10 meV per Pd atom), fcc Pt and hcp Zn.", "Our list of phases has no other structure of this formula, so none was compared."], "values": {"formation_energy_eV_per_atom": -0.628, "energy_above_hull_meV_per_atom": 1, "cohesive_energy_eV_per_atom": 4.01, "band_gap_eV": 0.0, "states_at_fermi_level_per_eV_per_atom": 0.19, "unenhanced_sommerfeld_coefficient_mJ_per_K2_per_mol_of_atoms": 0.45, "density_g_per_cm3": 14.05, "volume_Å3_per_atom": 14.09, "magnetic_order": "none", "formation_energy_with_spin_orbit_eV_per_atom": -0.605, "band_gap_with_spin_orbit_eV": 0.0, "states_at_fermi_level_with_spin_orbit_per_eV_per_atom": 0.19, "dimensions_of_bonding": 3, "is_polar": false, "nearest_neighbours_Å": {"Pd–Zn": 2.65, "Pt–Zn": 2.65}, "neighbours": {"Pd": "8 Zn at 2.65 Å and 4 Pt at 2.86 Å [cuboctahedron]", "Pt1": "8 Zn at 2.65 Å and 4 Pd at 2.86 Å [cuboctahedron]", "Pt2": "8 Zn (4 at 2.65 and 4 at 2.66 Å) and 4 Pt at 2.86 Å [cuboctahedron]", "Zn": "2 Pd at 2.65 Å, 6 Pt (4 at 2.65 and 2 at 2.66 Å) and 4 Zn at 2.86 Å [cuboctahedron]"}, "lowest_mixture_of_other_formulas": [{"formula": "PdPt5Zn6", "space_group": "P2/m", "share_of_atoms": 0.75, "formation_energy_eV_per_atom": -0.63, "structure_is_from": "Alexandria"}, {"formula": "PdPtZn2", "space_group": "I4/mmm", "share_of_atoms": 0.25, "formation_energy_eV_per_atom": -0.626, "structure_is_from": "our own calculations"}], "energy_above_that_mixture_meV_per_atom": 1}, "structure": {"cell": {"a": 4.05, "c": 13.739}, "sites": [["Pd", "2a", 0, 0, 0], ["Pt", "2b", 0, 0, 0.5], ["Pt", "4e", 0, 0, 0.2494], ["Zn", "8g", 0, 0.5, 0.1246]], "relaxed_in": "r²SCAN", "before_relaxation": {"source": "a guess, made by putting other elements into another crystal's structure, and relaxing or resizing it with learned potentials", "space_group": "I4/mmm", "cell": {"a": 4.089, "c": 13.492}, "sites": [["Pd", "2a", 0, 0, 0], ["Pt", "2b", 0, 0, 0.5], ["Pt", "4e", 0, 0, 0.2502], ["Zn", "8g", 0, 0.5, 0.1249]]}}, "notes_on_the_results": {"notes": ["The relaxed crystal is itself among the listed phases, one built by analogy with a form of PdPt₃Cd₄.", "No lower state came from starting with parallel spins."]}, "run_times": {"relaxation_and_ground_state": ["The learned potential PET-MAD, first guess at the structure, which DFT may not use (8 atoms): 15 s on 4 vCPUs (AMD EPYC).", "Our DFT code, r²SCAN single point, 5 runs (8 atoms): from 5 s (288 k-points, light settings) to 11 s (288 k-points, spin-polarised, light settings) on 4 vCPUs (AMD EPYC), summing to 44 s.", "Our DFT code, r²SCAN relaxation (8 atoms, 400 k-points, 5 steps): 19 s on 4 vCPUs (AMD EPYC).", "Our DFT code, r²SCAN relaxation (8 atoms, 800 k-points, 4 steps): 9 s on 16 vCPUs (AMD EPYC).", "Our DFT code, r²SCAN single point with band energies (8 atoms, 400 k-points, bands at 184 k-points): 19 s on 4 vCPUs (AMD EPYC).", "Our DFT code, r²SCAN single point with density of states (8 atoms, 147 k-points, 1,176-point k-mesh for the density of states): 13 s on 4 vCPUs (AMD EPYC).", "Our DFT code, r²SCAN+SOC single point with density of states (8 atoms, 147 k-points, 1,176-point k-mesh for the density of states): 16 s on 16 vCPUs (AMD EPYC).", "Together these used 14 vCPU-minutes."]}}